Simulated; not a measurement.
{"step": "MoO2Br* → MoO2* + Br*", "face": "Mo(111)", "about": "Part of a network of reactions for the thermal atomic layer deposition of Mo on itself. The slab was cut from the crystal at rev-vdW-DF2's lattice (a = 3.149 Å), and is 9.7 Å thick, with its lowest 50% of atoms held. In rev-vdW-DF2 its surface energy is 8% above that of the lowest face that was tried, (110). In rev-vdW-DF2's tests of this slab with Cl, CO and an adatom, a finer k-mesh than the energies' moved an energy of adsorption by up to 0.03 eV (1.5%), a wider cell (where the site was the same) by 0.010 eV (0.6%), and more held layers by 0.06 eV (3.7%), where the percentages are of those energies' mean size.", "method": "Plane-wave PAW DFT in our DFT code. rev-vdW-DF2 made the structures and vibrations, from starts that learned potentials proposed, and r²SCAN+rVV10, optB88-vdW and RPBE are single points on those structures. optB88-vdW is close kin to rev-vdW-DF2, so their agreement shows little, and RPBE has no dispersion, so it binds large fragments too weakly. A star marks what is adsorbed. Each fragment is alone in its cell on a clean face, where a film that grows is crowded and rough. Energies are electronic, with no zero-point energy unless they say so. The slab is Mo84, with its lowest 42 atoms held, in a cell of 1.20 nm² by 25 Å, with a dipole correction. Its k-mesh is 2×2 shifted for structures and 3×3 shifted for energies, which are extrapolated from a Gaussian smearing of 0.2 eV. Each energy had a search for lower electronic states. rev-vdW-DF2's also tested for a magnet, and the other methods have spin only where it found one. Wavenumbers are with the slab held still, so by the reduced mass the stretch of a bond to one of its atoms is too low, by up to about half where that atom is much the lighter. Reactants and products are each at their lowest found, and apart, from runs that aren't among those timed here. Atoms count as bonded within 1.22 times the sum of their covalent radii plus 0.1 Å, and hollows of different stacking aren't told apart.", "search": "The learned potential PET-MAD began 18 scans and 40 guesses with the bonds half made, and refined the lowest, which it also tried at 24 other places. Another learned potential climbed from 32 copies of the lowest tops. DFT tried 3 of the lowest paths, and a lower one may exist. Moves between sites and conformers are taken to be faster than the step. One calculator jumped between all these structures, which is the likely cause of any warning on its trajectory's energy.", "known_errors": ["Against 15 barriers of small molecules on Ru, Rh, Ir and NiAl, derived from measurements (three are those of functionals that match molecular beams, one of them RPBE), the mean absolute error was 0.41 eV (46% of the mean size) in rev-vdW-DF2, 0.50 (55%) in r²SCAN+rVV10, 0.35 (39%) in optB88-vdW and 0.16 (18%) in RPBE. On average rev-vdW-DF2 put the 7 from the gas 0.56 eV (77%) too low, the 5 splittings on the surface 0.29 eV (31%) too low and the 3 recombinations 0.28 eV (22%) too high. In rev-vdW-DF2, 29 differences between them of over 0.2 eV (0.87 on average) were 58% off, and 86% had the right sign. So rev-vdW-DF2 missed our pass mark (0.2 eV and 25%, with differences under 50% off and 85% right in sign). RPBE met it. Trends between faces are barely tested. No measured case had a halogen, a precursor or a large ligand, or was on Mo or a silicide.", "In all 26 whole reactions that were checked against tabulated enthalpies (of metal halides, carbonyls and RuO₄), all four methods put the way from the gaseous precursor to the film too far uphill, by a mean 1.6 to 1.9 eV a molecule (47% to 57% of the mean size). Their spread doesn't show this error, and how it's shared among the steps is unknown.", "A random 162 steps were searched again on PET-MAD alone, about three times as hard and from another seed. In rev-vdW-DF2 its top was over 0.1 eV lower (about 14% of a typical barrier) in 24, and that much higher in 11. Only 10 of the lower ones were converged saddles that lead to the products, and those were at most 0.5 eV lower.", "As a test of the program alone, VASP made r²SCAN+rVV10 single points on the same structures for 1099 steps of smaller fragments without spin. Its barriers differed from our DFT code's by a mean 0.004 eV (0.6% of their mean size), and by at most 0.03."], "outcome": "The top is a saddle that was converged on DFT's forces, with a negative curvature along its mode. DFT relaxations from its two sides gave the structures before and after it. Those could stop at 0.05 eV/Å, so either may be a shelf and no true minimum.", "top_above_the_reactants_eV": {"rev-vdW-DF2": 0.21, "r²SCAN+rVV10": 0.26, "optB88-vdW": 0.18, "RPBE": 0.16, "range": "0.10 eV, 49% of their mean size (0.08 eV without RPBE)"}, "reaction_energy_eV": {"rev-vdW-DF2": -0.2, "r²SCAN+rVV10": -0.22, "optB88-vdW": -0.21, "RPBE": -0.15, "range": "0.07 eV, 36% of their mean size (0.02 eV without RPBE)", "signs": "agree"}, "rates": {"about": "By transition-state theory, at kT/h over the highest in free energy of the top and the two sides, with no tunnelling, diffusion or count of equivalent paths. Where two fragments meet, a constant is per site, and is to be multiplied by both coverages. The adsorbate's atoms vibrate harmonically on a rigid slab, with imaginary modes and those under 50 cm⁻¹ raised to that, which understates the entropy of what is loosely bound.", "°C": [200, 300, 400], "forward": {"rev-vdW-DF2_zero_point_change_to_the_top_eV": -0.01, "rev-vdW-DF2_prefactor_over_the_top_at_300_°C_per_s": "2.9e+12", "log10_rate_constant_per_s": {"rev-vdW-DF2": [10.3, 10.7, 11.0], "r²SCAN+rVV10": [9.8, 10.3, 10.6], "optB88-vdW": [10.6, 11.0, 11.2], "RPBE": [10.9, 11.2, 11.4], "range": [1.1, 0.9, 0.8], "range_without_RPBE": [0.8, 0.7, 0.6]}}, "backward": {"rev-vdW-DF2_zero_point_change_to_the_top_eV": 0.0, "rev-vdW-DF2_prefactor_over_the_top_at_300_°C_per_s": "1.1e+12", "log10_rate_constant_per_s": {"rev-vdW-DF2": [7.6, 8.4, 8.9], "r²SCAN+rVV10": [6.9, 7.8, 8.4], "optB88-vdW": [7.9, 8.6, 9.1], "RPBE": [8.7, 9.3, 9.7], "range": [1.8, 1.5, 1.3], "range_without_RPBE": [1.0, 0.8, 0.7]}}}, "in_rev-vdW-DF2": {"apart": {"MoO2Br*": "Mo to 7 Mo; Br to 1 Mo; O to 2 Mo (×2)", "MoO2*": "Mo to 7 Mo; O to 2 Mo (×2)", "Br*": "Br to 3 Mo"}, "along_the_path": {"before": {"eV_against_the_top_on_the_structures_mesh": -0.22, "parting_Mo1–Br2_Å": 2.75, "bonded": "Mo to 7 Mo; Br to 1 Mo; O to 2 Mo (×2)"}, "top": {"eV_against_the_top_on_the_structures_mesh": 0.0, "parting_Mo1–Br2_Å": 3.65, "bonded": "Mo to 7 Mo; Br to 1 Mo; O to 2 Mo (×2)"}, "after": {"eV_against_the_top_on_the_structures_mesh": -0.48, "parting_Mo1–Br2_Å": 4.65, "bonded": "Mo to 7 Mo; Br to 3 Mo; O to 2 Mo (×2)"}}, "at_the_top": {"bonds_to_the_slab_Å": {"Mo1–Mo(s)": [2.47, 2.62, 2.84, 2.85, 2.95, 2.96, 3.19], "Br2–Mo(s)": [2.46], "O3–Mo(s)": [2.05, 2.15], "O4–Mo(s)": [2.05, 2.15]}, "own_bonds_Å": {"Mo1–O3": 1.98, "Mo1–O4": 1.98}, "bader_charge_e": -1.93, "bader_charges_e": {"Mo1": 0.74, "Br2": -0.5, "O3": -1.09, "O4": -1.09}, "work_function_eV": {"clean": 4.27, "with_it": 4.62}, "d_band_centre_of_the_bonded_atoms_when_clean_eV": -0.17, "largest_move_of_a_slab_atom_Å": 0.23, "wavenumbers_cm-1": "37i 22 135 146 182 203 261 276 386 394 542 553", "structure_Å": "Mo1 0.00 0.00 0.91; Br2 -2.14 -2.47 2.53; O3 1.41 -1.35 1.27; O4 -1.54 1.19 1.27; Mo(s) 0.10 0.11 -1.55; Mo(s) 0.99 -2.34 -0.59; Mo(s) 1.81 2.08 -0.68; Mo(s) -2.46 0.64 -0.59; Mo(s) 2.70 -0.31 0.07; Mo(s) -1.65 -1.90 0.19; Mo(s) -0.71 2.62 0.06"}}, "run_times": ["a search for a fragment's poses with the learned potential PET-MAD (88 atoms): 704 s on 16 vCPUs (Intel Xeon).", "a search for a step's saddles with the learned potential PET-MAD (88 atoms): 841 s on 16 vCPUs (Intel Xeon).", "rev-vdW-DF2 search for a saddle and its ends in our DFT code, with the learned potential PET-MAD choosing the steps, 2 runs (88 atoms): 810 to 2,449 s each on 16 vCPUs (Intel Xeon).", "rev-vdW-DF2 relaxation of a slab in our DFT code (84 atoms): 71 s on 16 vCPUs (Intel Xeon).", "rev-vdW-DF2 single point on a slab in our DFT code, with a search for lower electronic states, 3 runs (84 to 88 atoms): 55 to 929 s each on 16 vCPUs (AMD EPYC, Intel Xeon).", "r²SCAN+rVV10 single point on a slab in our DFT code, with a search for lower electronic states, 2 runs (84 to 88 atoms): 183 to 1,075 s each on 16 vCPUs (AMD EPYC, Intel Xeon).", "optB88-vdW single point on a slab in our DFT code, with a search for lower electronic states, 2 runs (84 to 88 atoms): 81 to 93 s each on 16 vCPUs (AMD EPYC, Intel Xeon).", "RPBE single point on a slab in our DFT code, with a search for lower electronic states, 2 runs (84 to 88 atoms): 111 to 168 s each on 16 vCPUs (Intel Xeon).", "searches for saddles and their ends with a learned potential, and not DFT (88 atoms): 29 s on one shared H100.", "rev-vdW-DF2 force constants of an adsorbate by finite differences in our DFT code (88 atoms): 1,326 s on 16 vCPUs (Intel Xeon)."]}